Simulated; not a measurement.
{"formula": "C14H12F2MgO6", "space_group": "P2_1/c", "property": "spin–orbit splittings at the band edges", "method": {"name": "r²SCAN with spin–orbit coupling", "program": "dft", "known_error": "In our tests on 11 semiconductors with no atom heavier than tellurium, r²SCAN's split-off energies were typically 5% under the measured ones (in Carrier and Wei, arXiv:cond-mat/0403409), while its gaps are usually too narrow, and its spin splittings have had only one test against measurement (Sakano et al., arXiv:1205.3005)."}, "notes": ["The bands, and so the gap, were made self-consistent with spin–orbit coupling, with no atom moved.", "The crystal has an inversion, which with time reversal keeps every level twofold, so no band's spins are split.", "Coordinates of k are in the reciprocal axes of the conventional cell.", "The remaining notes are on the crystal's structure and ground state.", "The gap in r²SCAN+rVV10 is typically 20 to 30% too narrow, by our tests."], "structure": {"cell": {"a": 14.773, "b": 6.618, "c": 7.112, "beta": 100.89}, "sites": [["Mg", "2a", 0, 0, 0], ["H", "4e", 0.0306, 0.143, 0.4038], ["H", "4e", 0.0747, 0.1289, 0.621], ["H", "4e", 0.2085, 0.1208, 0.9164], ["H", "4e", 0.2522, 0.0162, 0.3881], ["H", "4e", 0.3735, 0.1666, 0.08], ["H", "4e", 0.4163, -0.0293, 0.561], ["C", "4e", 0.1254, 0.7298, 0.287], ["C", "4e", 0.2217, 0.7005, 0.3893], ["C", "4e", 0.2549, 0.5073, 0.4438], ["C", "4e", 0.2794, 0.6322, 0.9308], ["C", "4e", 0.3455, 0.4807, 0.5353], ["C", "4e", 0.3699, 0.6559, 0.0251], ["C", "4e", 0.4008, 0.6506, 0.5738], ["O", "4e", 0.0649, 0.2207, 0.5116], ["O", "4e", 0.0687, 0.5816, 0.2813], ["O", "4e", 0.103, 0.6035, 0.7092], ["F", "4e", 0.4887, 0.6265, 0.6662]], "relaxed_in": "r²SCAN+rVV10", "starting_structure": "a measured one from the Crystallography Open Database"}, "values": {"r²SCAN_gap_without_the_coupling_eV": 4.05, "r²SCAN_gap_with_the_coupling_eV": 4.05, "valence_top_at": "near k = (0.25, 0, −0.25)", "conduction_bottom_at": "zone-boundary point k = (0.5, 0, 0)", "valence_spin_splitting_meV": 0, "valence_spin_splitting_coefficient_α_eV_Å": 0, "conduction_spin_splitting_meV": 0, "conduction_spin_splitting_coefficient_α_eV_Å": 0}, "ground_state": {"method": "r²SCAN+rVV10", "program": "dft", "energy_above_hull_meV_per_atom": 216, "magnetic_order": "none"}, "notes_on_the_results": {"notes": ["Without the coupling, neither edge is a threefold level that lies clear of the other bands, so no split-off energy is given."]}, "run_times": {"this_property": ["r²SCAN single point, 2 runs (70 atoms): 9 s (18 k-points) and 21 s (60 k-points) on 16 vCPUs (AMD EPYC).", "r²SCAN single point with band energies, 2 runs (70 atoms, 18 k-points): 18 s (bands at 36 k-points) and 36 s (bands at 89 k-points) on 16 vCPUs (AMD EPYC).", "r²SCAN+SOC single point with band energies (70 atoms, 18 k-points, with a search for the band edges over many further k-points): 33 s on 16 vCPUs (AMD EPYC).", "Together these used 31 vCPU-minutes."]}}